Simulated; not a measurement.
{"material": "amorphous Al₅₄Hf₂₅La₂₁ oxide", "nominal_atomic_percent": {"Al": 20.57, "Hf": 9.52, "La": 8.0, "O": 61.9}, "how_its_cells_were_made": "The learned potential PET-MAD-S 1.6 cooled 6 melts of about 98 atoms (starting temperature 4000 to 4400 K) at 89 to 96 K/ps, with its pressure corrected to DFT's, to 45% of their starting temperature, and then to 300 K in a few ps. VASP, in r²SCAN+rVV10 without spin, then relaxed each glass's atoms and volume at 0 K. Springs kept the hot anions from pairing. So fast a quench leaves more disorder than a real glass has, and the composition may really crystallise or unmix.", "cells": 6, "density": {"method": "The volume that VASP's r²SCAN+rVV10 gave after the learned potential's quench.", "known_error": "It was 4% from the measured density (root mean square) in 45 oxide glasses and dense films.", "g_per_cm3": 5.77}, "thermal_conductivity": {"method": "Calculated by the harmonic theory of Allen and Feldman, in r²SCAN+rVV10 without spin, by our plane-wave PAW DFT code. That relaxed each cell's atoms again at its volume, to 0.003 eV/Å, and found its force constants by perturbation theory, at 500 eV and Γ. They were interpolated to 4×4×4 wavevectors, with the long-ranged forces of the Born charges. A mode's diffusivity sums its couplings to the others by the heat flux, and we gave that sum's delta function a Gaussian's standard deviation of 1.2 to 1.3 meV, which is four spacings of the lower half of the modes. The modes have Bose–Einstein statistics, and the structure is frozen at every temperature. Anharmonicity, the long free paths of sound waves, any electrons' heat and a film's interfaces are left out.", "known_error": "It usually reads low, and it failed its check on films. For about 55 bulk oxide glasses at room temperature, it gave a median 0.8 of the measured value, and 0.65 to 1.1 for eight in ten. About a quarter of those were measured as diffusivities, which we multiplied by our own heat capacities. For 19 oxide and nitride films the median was 0.8 too, but that range was 0.5 to 1.6, and it predicted the changes between one laboratory's films no better than assuming none. In–Zn and In–Ga–Zn oxides read 0.45 to 0.75, and no oxide of Hf or Zr could be checked. Other temperatures are nearly unchecked, and the cold values can be much lower still, as Si₃N₄'s was at 100 K.", "numerical_tests": "In tests on three to fourteen oxide cells each, other k-points, a higher cutoff or HSE06 moved the value at 300 K by under 2%. Twice the atoms moved Al₂O₃'s by 2%, and SiO₂'s by −1 ± 8%. VASP's force constants, with our own sum, agreed within 3% in two cells.", "cautions": ["Some of these results are doubtful; see the notes after them."], "at_300_k_w_per_m_k": 0.854, "its_standard_error_over_the_cells": 0.02, "by_cell_at_300_k_w_per_m_k": {"1": 0.817, "2": 0.836, "3": 0.869, "4": 0.837, "5": 0.932, "6": 0.834}, "thermal_diffusivity_at_300_k_mm2_per_s": 0.361, "by_temperature_w_per_m_k": {"100 K": 0.373, "150 K": 0.547, "200 K": 0.682, "250 K": 0.781, "300 K": 0.854, "400 K": 0.948, "500 K": 1.0, "600 K": 1.03}, "notes_on_the_results": {"cautions": ["In cell 2, some interpolated modes away from Γ are imaginary, and are left out."]}}, "minimum_thermal_conductivity": {"method": "Cahill and Pohl's formula, for comparison, with the speeds of sound from Voigt's averages of VASP's r²SCAN+rVV10 elastic constants. For those a learned potential proposed how the ions follow a strain.", "known_error": "For about 75 oxides and nitrides, the value at 300 K was a median 1.0 times the measured one, and 0.7 to 1.6 for eight in ten. Such cells' Young's moduli average about a fifth under the measured ones, so the speeds are probably a tenth low.", "longitudinal_and_transverse_speeds_km_per_s": [5.38, 2.92], "at_300_k_w_per_m_k": 1.0, "at_high_temperature_w_per_m_k": 1.2}, "thermodynamics": {"method": "Our harmonic sums over the same r²SCAN+rVV10 modes of our DFT code, at constant volume.", "known_error": "They weren't checked against measurements. They leave out anharmonicity, expansion, the glass transition and the configurational entropy.", "heat_capacity_j_per_g_k": {"100 K": 0.156, "150 K": 0.242, "200 K": 0.312, "250 K": 0.367, "300 K": 0.409, "400 K": 0.465, "500 K": 0.498, "600 K": 0.518}, "vibrational_entropy_at_300_k_j_per_k_and_mole_of_atoms": 17.9, "zero_point_energy_mev_per_atom": 76.2}, "vibrations": {"method": "Our sums over the same harmonic r²SCAN+rVV10 modes and Allen–Feldman diffusivities of our DFT code, with the cells pooled. A participation ratio is 1 where all atoms share a mode's energy equally.", "known_error": "They weren't checked against measurements. In four cells of various glasses, VASP's wavenumbers agreed within about 5 cm⁻¹ (root mean square). So small a cell describes the lowest band poorly, and overstates a localised mode's participation ratio.", "columns": ["per cent of the modes", "their mean diffusivity in mm²/s", "per cent of the conductivity at 300 K", "their mean participation ratio at Γ", "per cent of the infrared intensity at Γ, by the Born charges of every cell"], "by_wavenumber_per_cm": {"0 to 50": [1.4, 0.875, 4.7, 0.09, 0.2], "50 to 100": [6.7, 0.47, 12.0, 0.16, 1.0], "100 to 150": [8.0, 0.374, 11.3, 0.22, 2.4], "150 to 200": [7.3, 0.349, 9.3, 0.36, 4.0], "200 to 250": [7.5, 0.36, 9.5, 0.43, 5.3], "250 to 300": [7.4, 0.378, 9.4, 0.43, 5.9], "300 to 350": [7.3, 0.383, 8.9, 0.42, 6.8], "350 to 400": [7.0, 0.376, 7.8, 0.42, 8.2], "400 to 450": [6.6, 0.352, 6.5, 0.4, 8.4], "450 to 500": [6.1, 0.322, 5.1, 0.37, 7.5], "500 to 550": [5.8, 0.3, 4.0, 0.33, 7.6], "550 to 600": [5.0, 0.301, 3.2, 0.33, 9.5], "600 to 650": [4.6, 0.268, 2.4, 0.29, 7.0], "650 to 700": [4.4, 0.253, 1.9, 0.26, 5.9], "700 to 750": [4.2, 0.218, 1.4, 0.23, 6.4], "750 to 800": [3.7, 0.221, 1.1, 0.2, 4.3], "800 to 850": [3.5, 0.198, 0.8, 0.16, 4.6], "850 to 900": [2.2, 0.236, 0.6, 0.12, 3.5], "900 to 950": [1.0, 0.154, 0.1, 0.06, 1.2], "950 to 1000": [0.3, 0.044, 0.0, 0.03, 0.4]}}, "dielectric_response": {"method": "Perturbation theory in r²SCAN+rVV10 by our DFT code, on a shifted 2×2×2 mesh, with the ions' part from the harmonic modes at Γ. One soft mode can dominate that part in a cell, so these are medians over every cell.", "known_error": "These weren't themselves checked against measurements. In 356 oxide cells both constants were a median 2% above those of a method in VASP, whose static constant erred by about 25% against measured oxides. That one was 1.6 to 1.8 times too high for five of nine films with much La or Zr, and only 0.4 to 0.6 of the four highest measured constants, those of Nb₂O₅, SrTa₂O₆, LaLuO₃ and a bismuth borate.", "electronic_dielectric_constant": 3.54, "static_dielectric_constant": 15.1, "mean_born_charges_e": {"Al": 2.81, "Hf": 4.63, "La": 4.07, "O": -2.17}}, "run_times": ["r²SCAN+rVV10 relaxation, perturbation theory with a field and Allen–Feldman sums in our DFT code, 6 runs (97 to 100 atoms): 486 to 599 s each on 16 vCPUs (AMD EPYC)."]}